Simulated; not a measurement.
{"formula": "HfZrO4", "space_group": "P-4m2", "property": "thermal expansion", "method": {"name": "the quasi-harmonic approximation to first order (Grüneisen's relation), by finite displacements in r²SCAN", "program": "The DFT code for the forces and stresses, with our own scripts for the phonons and their sums", "known_error": "In our test of r²SCAN on 31 insulators without moments, mostly simple and all bonded in three dimensions, the mean coefficient near 300 K was typically 9% from the measured one, and nine in ten were within 20%, while the seven whose axes were compared, all uniaxial, were typically 1 × 10⁻⁶/K off along an axis and 4 at worst, which a crystal that expands more may exceed."}, "notes": ["The phonons are frozen waves at 4 special wavevectors, in supercells of up to 24 atoms, with the crystal pulled and pushed by up to 0.8%.", "The modes and the stiffness are kept as at 0 K, so above 300 K a real crystal's coefficient usually rises further than these do.", "The full quasi-harmonic approximation, which lets the crystal soften as it swells, tends to overshoot in insulators. Here the full approximation takes each frequency as a straight line in the strain. In our test on seven cubic crystals, a fifth to a third of its rise over the first-order value came from that simplification.", "The listed modes are at the volume of 0 K, and their Grüneisen parameters are for pressure from all sides. A single mode's is less sure than a group's, above all at a low frequency.", "Left out are defects, melting and other changes of phase, and any anharmonicity beyond the modes' shift with strain.", "A mean coefficient is over the directions, and at one temperature unless a range is named. The bulk moduli are Reuss's bound. Those at 0 and 300 K are the static lattice's at those temperatures' volumes, so they have only the softening that comes from swelling. The modes are grouped by frequency, and their Grüneisen parameters are weighted by heat capacity. Those, the thermal pressures and any compliances are at the volume of 0 K with zero-point motion, and the mean coefficient is the thermal pressure over three times the modulus there.", "Wavevectors q are in the reciprocal axes of the conventional cell.", "The values leave out spin–orbit coupling.", "The remaining notes are on the crystal's structure and ground state.", "The gap in r²SCAN is typically 20 to 30% too narrow, by our tests."], "caution": "Some of these results are doubtful; see the notes after them.", "structure": {"cell": {"a": 3.589, "c": 5.215}, "sites": [["Hf", "1a", 0, 0, 0], ["Zr", "1c", 0.5, 0.5, 0.5], ["O", "2g", 0, 0.5, 0.1951], ["O", "2g", 0, 0.5, 0.6979]], "relaxed_in": "r²SCAN", "starting_structure": "an ordered model of a disordered alloy, made by putting other elements into a structure from the Materials Project or the Crystallography Open Database and relaxing it with the learned potential PET-OMat"}, "values": {"mean_linear_expansion_at_300_K_1e-6_per_K": 10.8, "expansion_by_axis_at_300_K_1e-6_per_K": {"a": 9.0, "b": 9.0, "c": 14.6}, "thermal_pressure_by_axis_at_300_K_MPa_per_K": {"a": 6.4, "b": 6.4, "c": 5.4}, "compliances_at_0_K_per_TPa": {"S11 + S12": 1.72, "S13": -0.37, "S33": 3.54}, "mean_linear_expansion_by_temperature_1e-6_per_K": {"100 K": 6.2, "200 K": 9.4, "300 K": 10.8, "400 K": 11.5, "500 K": 11.9, "700 K": 12.2, "1000 K": 12.4, "1300 K": null}, "mean_linear_expansion_from_300_to_1000_K_1e-6_per_K": 12.0, "fully_quasi_harmonic_expansion_at_300_K_1e-6_per_K": 11.8, "mean_gruneisen_parameter_at_300_K": 2.11, "mean_frequency_by_third_of_the_modes_cm-1": {"lowest": 139, "middle": 334, "highest": 606}, "gruneisen_parameter_by_third_of_the_modes": {"lowest": 3.1, "middle": 1.6, "highest": 0.9}, "part_of_mean_expansion_by_third_of_the_modes_1e-6_per_K": {"lowest": 6.8, "middle": 3.0, "highest": 1.1}, "thermal_pressure_at_300_K_MPa_per_K": 5.9, "zero_point_swelling_percent_of_volume": 0.69, "volume_at_300_K_Å3_per_atom": 11.35, "density_at_300_K_g_per_cm3": 8.14, "static_bulk_modulus_GPa": 188, "bulk_modulus_at_0_K_GPa": 182, "bulk_modulus_at_300_K_GPa": 176, "heat_capacity_at_constant_pressure_at_300_K_J_per_K_mol_atoms": 19.4, "specific_heat_at_300_K_J_per_g_K": 0.349, "calculated_wavevectors": [{"at": "q = (1/4, 0, 0)", "percent_of_zone": 25.0, "modes_as_cm-1_and_gruneisen_parameter": [[55, 4.8], [59, 5.7], [116, 3.0], [125, 2.0], [185, 1.63], [193, 3.89], [230, 2.14], [255, 2.24], [315, 1.42], [316, -0.44], [410, 2.18], [436, 1.93], [488, 0.71], [580, 1.52], [585, 1.07], [633, 0.89], [692, 0.74], [719, 0.28]]}, {"at": "q = (1/4, 0, 1/2)", "percent_of_zone": 25.0, "modes_as_cm-1_and_gruneisen_parameter": [[62, 6.2], [100, 1.8], [123, 2.2], [134, 2.3], [169, 3.2], [186, 3.74], [219, 2.46], [251, 2.21], [393, 1.89], [409, 2.24], [453, 1.09], [480, 0.93], [498, 0.96], [507, 0.8], [525, 1.73], [633, 0.9], [668, 0.57], [705, 0.55]]}, {"at": "q = (1/2, 1/4, 0)", "percent_of_zone": 25.0, "modes_as_cm-1_and_gruneisen_parameter": [[90, 4.6], [111, 3.0], [119, 2.9], [165, 2.7], [192, 2.6], [211, 2.47], [244, 1.67], [264, 1.14], [270, 2.16], [279, 1.95], [376, 0.75], [391, 0.61], [558, 1.38], [559, 1.42], [577, 0.94], [588, 0.81], [711, 0.53], [717, 0.53]]}, {"at": "q = (1/2, 1/4, 1/2)", "percent_of_zone": 25.0, "modes_as_cm-1_and_gruneisen_parameter": [[92, 4.9], [129, 2.2], [133, 2.5], [173, 2.74], [205, 2.06], [219, 2.14], [263, 2.47], [271, 2.16], [296, 1.51], [303, 1.08], [447, 1.37], [457, 1.47], [495, 1.04], [505, 1.1], [591, 1.04], [603, 0.93], [699, 0.43], [703, 0.42]]}]}, "ground_state": {"method": "r²SCAN", "program": "dft", "energy_above_hull_meV_per_atom": 38, "magnetic_order": "none"}, "notes_on_the_results": {"notes": ["As a check, a set that samples the zone more coarsely (2 special wavevectors, in supercells of up to 24 atoms) gives a mean coefficient of 11.9 × 10⁻⁶/K and a mean Grüneisen parameter of 2.32. Along an axis the two sets' coefficients differ by up to 1.6 × 10⁻⁶/K. Both sets were chosen from the lattice alone, since none of the learned potentials could guide the choice.", "By 1300 K its length along an axis has changed by over 1.7%, beyond which this first-order theory isn't trusted. At face value, and if the crystal stays solid, its mean coefficient is 12.5 × 10⁻⁶/K at 1300 K, which isn't counted as a result.", "In the coarser set of wavevectors, the Grüneisen parameters of the groups of modes differ by up to 0.52, and their mean frequencies by up to 2%.", "Modes with a negative Grüneisen parameter cancel under 1% of what the rest adds to the mean coefficient. In the coarser set that share is 0%.", "In DFT the crystal has no imaginary mode at the wavevectors that were calculated for these numbers, at the volume that it has at rest. But in the learned potentials PET-OMAD, PET-MAD and PET-OMat, which relax the structure in place of DFT, the crystal has imaginary modes of 32i, 48i and 43i cm⁻¹ at rest or under a slight strain. None of the distortions that DFT tried, frozen in with nothing relaxed, lowers its energy noticeably. If it has a very soft mode after all, so few wavevectors miss what that adds.", "A separate calculation of its harmonic spectrum, by frozen waves, found no imaginary mode at its own wavevectors."]}, "run_times": {"this_property": ["The learned potential PET-OMAD, relaxation, and quasi-harmonic phonons in supercells (6-atom unit cell): 63 s on 4 vCPUs (Intel Xeon).", "The learned potential PET-MAD, relaxation, and quasi-harmonic phonons in supercells (6-atom unit cell): 1.7 min on 4 vCPUs (Intel Xeon).", "The learned potential PET-OMat, relaxation, and quasi-harmonic phonons in supercells (6-atom unit cell): 98 s on 4 vCPUs (AMD EPYC).", "The learned potential PET-MAD, search for soft phonons and shears in small supercells, with nothing relaxed (6-atom unit cell, 23 irreducible q-points): 57 s on 4 vCPUs (Intel Xeon).", "The learned potential PET-OMat, search for soft phonons and shears in small supercells, with nothing relaxed (6-atom unit cell, 23 irreducible q-points): 42 s on 4 vCPUs (Intel Xeon).", "r²SCAN single point, 105 runs: from 10 s (6 atoms, 360 k-points) to 59 s (24 atoms, 144 k-points) on 4 vCPUs (AMD EPYC), summing to 65 min.", "r²SCAN single point, 45 runs: from 12 s to 25 s (both of those: 24 atoms, 48 k-points) on 16 vCPUs, summing to 12 min.", "Together these used 7.9 vCPU-hours."]}}